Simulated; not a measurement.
{"formula": "Mg2HgCdS4", "space_group": "I-42m", "property": "Seebeck coefficient against doping and temperature", "of": {"carriers": "electrons"}, "method": {"name": "Boltzmann equation at a constant relaxation time, on r²SCAN's bands with spin–orbit coupling", "program": "The DFT code and BoltzTraP2 26.3.1"}, "notes": ["BoltzTraP2 interpolated the bands from 120 k-points that symmetry leaves distinct, and misses further points near the edges by about 1 meV.", "Each mass is that of one parabolic band with as many electrons and the same conductivity or Seebeck coefficient.", "The values without an axis are for grains of all orientations side by side.", "While one sign of carrier conducts, the coefficient depends on how the relaxation time changes with energy, and not on its length. The second set of values has scattering in proportion to the density of states, which in doped crystals missed measurements by more, nearly always falling short, and sometimes had the wrong sign.", "The highest power factor is sought among the dopings of 10¹⁷ to 10²¹ per cm³ that give the coefficient the carriers' own sign, and leave the Fermi level within 0.5 eV of the gap.", "Doping only moves the Fermi level in the static crystal's bands, which is crude at 10²¹ per cm³. Phonon drag and polarons are left out, and whether the crystal can be so doped or so heated isn't calculated.", "The remaining notes are on the crystal's structure and ground state.", "The gap in r²SCAN is typically 20 to 30% too narrow, by our tests."], "caution": "Some of these results are doubtful; see the notes after them.", "structure": {"cell": {"a": 5.799, "c": 11.475}, "sites": [["Mg", "4d", 0, 0.5, 0.25], ["Hg", "2a", 0, 0, 0], ["Cd", "2b", 0, 0, 0.5], ["S", "8i", 0.2479, 0.2479, 0.3673]], "relaxed_in": "r²SCAN", "starting_structure": "a calculated one from the Alexandria database"}, "values": {"net_doping_per_cm3": [1e+18, 1e+19, 1e+20, 1e+21], "seebeck_coefficient_microvolt_per_K": {"300 K": [-300, -126, -34, null], "600 K": [-392, -203, -67, null], "900 K": [-447, -254, -98, null]}, "seebeck_coefficient_with_scattering_by_density_of_states_microvolt_per_K": {"300 K": [-250, -88, -14, null], "600 K": [-337, -153, -31, null], "900 K": [-389, -198, -49, null]}, "seebeck_coefficient_by_axis_microvolt_per_K": {"a": {"300 K": [-300, -126, -34, null], "600 K": [-391, -203, -67, null], "900 K": [-447, -254, -97, null]}, "c": {"300 K": [-301, -127, -34, null], "600 K": [-392, -204, -68, null], "900 K": [-448, -256, -99, null]}}, "conductivity_over_relaxation_time_1e18_per_ohm_m_s": {"300 K": [0.12, 1.2, 9.6, null], "600 K": [0.11, 1.1, 9.4, null], "900 K": [0.11, 1.1, 9.0, null]}, "conductivity_over_relaxation_time_by_axis_1e18_per_ohm_m_s": {"a": {"300 K": [0.13, 1.2, 9.9, null], "600 K": [0.12, 1.2, 9.7, null], "900 K": [0.11, 1.1, 9.3, null]}, "c": {"300 K": [0.11, 1.1, 8.9, null], "600 K": [0.11, 1.0, 8.7, null], "900 K": [0.099, 0.97, 8.4, null]}}, "fermi_level_above_the_conduction_band_bottom_eV": {"300 K": [-0.02, 0.07, 0.31, null], "600 K": [-0.1, 0.03, 0.3, null], "900 K": [-0.21, -0.02, 0.28, null]}, "conductivity_mass_in_electron_masses": {"300 K": [0.23, 0.24, 0.29, null], "600 K": [0.25, 0.25, 0.3, null], "900 K": [0.26, 0.27, 0.31, null]}, "seebeck_mass_in_electron_masses": {"300 K": [0.22, 0.22, 0.24, null], "600 K": [0.23, 0.23, 0.25, null], "900 K": [0.23, 0.23, 0.25, null]}, "highest_power_factor_over_relaxation_time_1e10_W_per_m_K2_s": {"300 K": 1.9, "600 K": 5.1, "900 K": 9.2}, "doping_at_that_power_factor_per_cm3": {"300 K": 9e+18, "600 K": 3e+19, "900 K": 5e+19}, "seebeck_coefficient_at_that_power_factor_microvolt_per_K": {"300 K": -134, "600 K": -136, "900 K": -137}, "gap_of_these_bands_eV": 2.02}, "ground_state": {"method": "r²SCAN", "program": "dft", "energy_above_hull_meV_per_atom": 27, "magnetic_order": "none"}, "notes_on_the_results": {"notes": ["The bands have a gap of 2.02 eV, against a gap of 2.03 eV without spin–orbit coupling.", "Within 0.3 eV of their bottom, the conduction bands have minima at Γ (one valley).", "A null Seebeck coefficient at one doping is where the Fermi level would lie over 0.5 eV beyond the gap, which wasn't calculated."], "on_the_method": {"known_error": "In our only tests with gaps over 1 eV in r²SCAN, on three oxides and TiCoSb, whose gaps reach 2.2 eV, it fell short of all 14 measured coefficients, typically by a third."}}, "run_times": {"this_property": ["r²SCAN+SOC single point with band energies, 3 runs (8 atoms, 75 k-points): from 11 s (bands at 27 k-points) to 17 s (bands at 80 k-points) on 16 vCPUs (AMD EPYC), summing to 44 s.", "BoltzTraP2, band interpolation and Boltzmann transport (8 atoms, 14 bands, 120 irreducible k-points): 5 s on 4 vCPUs (AMD EPYC).", "BoltzTraP2, band interpolation and search for valleys (8 atoms, 14 bands, 120 irreducible k-points): 3 s on 4 vCPUs (AMD EPYC).", "Together these used 12 vCPU-minutes."]}}